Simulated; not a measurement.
{"formula": "Y4PNSe2", "space_group": "P2/m", "property": "plasma frequency and Fermi velocity", "method": {"name": "r²SCAN", "program": "The DFT code and BoltzTraP2 26.3.1", "known_error": "In our tests on 28 metals, its plasma frequencies missed the measured ones by 13% in the median and were mostly too high, most of all in the magnets Fe and FeSn, at 1.7 and 2.6 times the measured."}, "notes": ["BoltzTraP2 interpolated the bands from 871 irreducible k-points. The sums over the Fermi surface are at 300 K, without spin–orbit coupling. The plasma frequency is Drude's, unscreened. All electrons are taken to have one mean free path λ, which isn't calculated. Correlations that make electrons heavier are left out."], "values": {"plasma_frequency_eV": 3.45, "rms_fermi_velocity_1e5_m_per_s": 5.55, "resistivity_times_mean_free_path_1e-16_ohm_m2": 24.1, "lowest_plasma_frequency_eV": 2.74, "highest_plasma_frequency_eV": 3.93, "resistivity_times_mean_free_path_along_best_axis_1e-16_ohm_m2": 19.2, "resistivity_times_mean_free_path_along_worst_axis_1e-16_ohm_m2": 35.8}, "structure": {"cell": {"a": 6.706, "b": 3.857, "c": 6.938, "beta": 108.67}, "sites": [["Y", "2m", 0.2818, 0, 0.7924], ["Y", "2n", 0.261, 0.5, 0.2152], ["P", "1a", 0, 0, 0], ["N", "1e", 0.5, 0.5, 0], ["Se", "1f", 0, 0.5, 0.5], ["Se", "1g", 0.5, 0, 0.5]], "relaxed_in": "r²SCAN", "starting_structure": "a calculated one from the Alexandria database"}, "ground_state": {"method": "r²SCAN", "program": "dft", "energy_above_hull_meV_per_atom": 88, "magnetic_order": "none"}, "notes_on_the_results": {"notes": ["The plasma frequency is 3.93 eV at 6° from a, 3.58 along b and 2.74 at 6° from the normal to the ab plane, with a root mean square of 3.45. On their own k-mesh, these sums have 0.31 states per eV and atom at the Fermi level.", "The resistivity times λ is 19.2 × 10⁻¹⁶ Ω m² at 7° from a, 22.6 along b and 35.8 at 7° from the normal to the ab plane, with a harmonic mean of 24.1."]}, "run_times": {"this_property": ["r²SCAN single point with band energies, 5 runs (8 atoms, 250 k-points): from 6 s (bands at 364 k-points) to 24 s (bands at 871 k-points) on 16 vCPUs, summing to 67 s.", "BoltzTraP2, band interpolation and Boltzmann transport, 3 runs (8 atoms): from 3 s (2 bands, 126 irreducible k-points) to 4 s (3 bands, 871 irreducible k-points) on 4 vCPUs (Intel Xeon), summing to 10 s.", "Together these used 19 vCPU-minutes."]}}